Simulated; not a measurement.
{"formula": "In2Mo2O7(SeO3)2·H2O", "space_group": "C2/c", "property": "spin–orbit splittings at the band edges", "method": {"name": "r²SCAN with spin–orbit coupling", "program": "dft", "known_error": "In our tests on 11 semiconductors with no atom heavier than tellurium, r²SCAN's split-off energies were typically 5% under the measured ones (in Carrier and Wei, arXiv:cond-mat/0403409), while its gaps are usually too narrow, and its spin splittings have had only one test against measurement (Sakano et al., arXiv:1205.3005)."}, "notes": ["The bands, and so the gap, were made self-consistent with spin–orbit coupling, with no atom moved.", "The crystal has an inversion, which with time reversal keeps every level twofold, so no band's spins are split.", "Coordinates of k are in the reciprocal axes of the conventional cell.", "The remaining notes are on the crystal's structure and ground state.", "In a wide-gap oxide of Ti, V, Nb, Ta, Mo or W, the gap in r²SCAN is typically 0 to 15% below the measured edge of absorption, by our tests."], "values": {"r²SCAN_gap_without_the_coupling_eV": 3.52, "r²SCAN_gap_with_the_coupling_eV": 3.51, "valence_top_at": "near k = (0.46, 0.24, 0.25)", "conduction_bottom_at": "near k = (0.83, 0, 0)", "valence_spin_splitting_meV": 0, "valence_spin_splitting_coefficient_α_eV_Å": 0, "conduction_spin_splitting_meV": 0, "conduction_spin_splitting_coefficient_α_eV_Å": 0}, "structure": {"cell": {"a": 20.36, "b": 5.594, "c": 13.812, "beta": 132.23}, "sites": [["In", "8f", 0.2309, 0.1498, 0.0952], ["Mo", "8f", 0.1028, 0.1404, 0.2954], ["H", "8f", 0.0293, 0.2822, 0.8266], ["Se", "8f", 0.1189, 0.3507, 0.5672], ["O", "4e", 0, 0.2822, 0.25], ["O", "4e", 0, 0.8212, 0.25], ["O", "8f", 0.0661, 0.064, 0.1473], ["O", "8f", 0.1218, 0.3926, 0.0043], ["O", "8f", 0.1355, 0.1367, 0.4946], ["O", "8f", 0.1641, 0.3992, 0.3358], ["O", "8f", 0.1866, 0.099, 0.8996], ["O", "8f", 0.2228, 0.3375, 0.7161]], "relaxed_in": "r²SCAN", "starting_structure": "a measured one from the Crystallography Open Database"}, "ground_state": {"method": "r²SCAN", "program": "dft", "energy_above_hull_meV_per_atom": 0, "magnetic_order": "none"}, "notes_on_the_results": {"notes": ["Without the coupling, neither edge is a threefold level that lies clear of the other bands, so no split-off energy is given."]}, "run_times": {"this_property": ["r²SCAN+SOC single point with band energies (44 atoms, 24 k-points, with a search for the band edges over many further k-points): 42 s on 16 vCPUs (AMD EPYC)."]}}